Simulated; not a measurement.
{"formula": "La3Pd3Pt", "space_group": "Imm2", "property": "electric field gradients and quadrupole couplings", "method": {"name": "r²SCAN", "program": "our DFT code", "known_error": "These runs use's own PAW data, which differ from the ground state's."}, "notes": ["The gradients are for atoms at rest. Vzz is the tensor's principal value of largest size. A coupling is the size of eQVzz/h, for the isotope's tabulated quadrupole moment Q (Stone, IAEA, INDC(NDS)-0833, 2021). A site's number counts its element's sites in the structure's order.", "Spin–orbit coupling is left out, which can move the gradients at and beside Pt. In our tests it moved some heavy elements' by next to nothing, and Bi's in Bi₂Se₃ by over half.", "We haven't compared a gradient at Pt with measurement, so the known error doesn't cover it."], "values": {"sites": {"La1": {"Vzz_1e21_V_per_m2": -0.78, "asymmetry": 0.54, "isotope": "139La", "quadrupole_coupling_size_MHz": 3.89, "highest_NQR_line_MHz": 0.809}, "La2": {"Vzz_1e21_V_per_m2": -1.35, "asymmetry": 0.23, "isotope": "139La", "quadrupole_coupling_size_MHz": 6.71, "highest_NQR_line_MHz": 1.43}, "La3": {"Vzz_1e21_V_per_m2": 6.84, "asymmetry": 0.18, "isotope": "139La", "quadrupole_coupling_size_MHz": 34.1, "highest_NQR_line_MHz": 7.27}, "Pd1": {"Vzz_1e21_V_per_m2": 10.6, "asymmetry": 0.79, "isotope": "105Pd", "quadrupole_coupling_size_MHz": 168, "highest_NQR_line_MHz": 46.1}, "Pd2": {"Vzz_1e21_V_per_m2": -10.5, "asymmetry": 0.8, "isotope": "105Pd", "quadrupole_coupling_size_MHz": 168, "highest_NQR_line_MHz": 46.0}, "Pd3": {"Vzz_1e21_V_per_m2": 11.5, "asymmetry": 0.29, "isotope": "105Pd", "quadrupole_coupling_size_MHz": 183, "highest_NQR_line_MHz": 53.9}, "Pt": {"Vzz_1e21_V_per_m2": 27.9, "asymmetry": 0.53, "Vzz_axis": "along a"}}}, "structure": {"cell": {"a": 3.976, "b": 4.319, "c": 19.912}, "sites": [["La", "2a", 0, 0, 0], ["La", "2a", 0, 0, 0.3633], ["La", "2b", 0, 0.5, 0.1776], ["Pd", "2a", 0, 0, 0.524], ["Pd", "2a", 0, 0, 0.8387], ["Pd", "2b", 0, 0.5, 0.7499], ["Pt", "2b", 0, 0.5, 0.6159]], "relaxed_in": "r²SCAN", "starting_structure": "a calculated one from the Alexandria database"}, "ground_state": {"method": "r²SCAN", "program": "our DFT code", "energy_above_hull_meV_per_atom": 64, "magnetic_order": "none"}, "notes_on_the_results": {"notes": ["By Löwdin's projections in our DFT code, Pt's d orbitals hold 9.08 electrons, and dxy + dx²−y² − (dxz + dyz)/2 − dz² is −0.01, with z along the axis of Vzz. These counts move charge from anions to cations, so they compare only between sites with like neighbours, and to about 0.03 electron. A positive imbalance makes Vzz more positive, but uneven p orbitals, which aren't counted, often outweigh it.", "The gradient at Pd1, Pd2, Pd3 and Pt is what is left of large parts that cancel. In our repeats of gradients over 0.3 × 10²¹ V/m² that passed our other checks, our DFT code's and VASP's sizes differed by over a quarter at 3 of 36 sites of Pd.", "At La1, La2, La3, Pd1, Pd2 and Pd3, a coarser mesh of k-points may change the gradient by up to a quarter, or by 0.04 × 10²¹ V/m² where it is small."]}, "run_times": {"this_property": ["Our DFT code, r²SCAN single point with electric field gradients (7 atoms, 2,352 k-points): 2.7 min on 4 vCPUs (Intel Xeon).", "Our DFT code, r²SCAN single point with electric field gradients on a coarser k-mesh as a check (7 atoms, 1,152 k-points): 2.6 min on 4 vCPUs (Intel Xeon).", "Our DFT code, r²SCAN single point (7 atoms, 560 k-points): 55 s on 4 vCPUs (AMD EPYC).", "Together these used 25 vCPU-minutes."]}}